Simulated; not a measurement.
{"formula": "BaMgF4", "space_group": "Cmc2_1", "property": "the elastic constants, and the bulk, shear and Young's moduli", "method": {"name": "small strains, starting from the crystal as relaxed in rev-vdW-DF2", "program": "VASP 6.6.1", "run_in": "rev-vdW-DF2", "as_run": ["VASP strained the relaxed crystal, in rev-vdW-DF2."], "by_quantity": ["bulk modulus: rev-vdW-DF2, Hill's mean"], "in_general": "The cell is strained slightly along each independent direction, its atoms are relaxed, and the elastic constants are read from the stresses, in the ground state's own method and magnetic order. The moduli are Hill's means for a dense polycrystal at 0 K. They say how a perfect crystal gives at first, and nothing of when it yields or breaks. Our DFT code, VASP or ABINIT gives the forces and stresses, and our own scripts fit the constants to them. Outside our DFT code they also relax the atoms, and they correct VASP's stress for its cutoff."}, "notes": ["VASP strained the relaxed crystal, in rev-vdW-DF2."], "values": {"bulk_modulus_in_GPa": 59, "shear_modulus_in_GPa": 32, "Young's_modulus_in_GPa": 81}, "structure": {"cell": {"a": 4.135, "b": 14.581, "c": 5.846}, "sites": [["Ba", "4a", 0, 0.1492, 0], ["Mg", "4a", 0, 0.4147, 0.0398], ["F", "4a", 0, 0.0789, 0.5503], ["F", "4a", 0, 0.3029, 0.234], ["F", "4a", 0, 0.3349, 0.7717], ["F", "4a", 0, 0.4729, 0.3556]], "relaxed_in": "rev-vdW-DF2", "starting_structure": "a measured one from the Crystallography Open Database"}, "notes_on_the_results": {"notes": ["Elastic constants in GPa (atoms relaxed under strains of about 1%, x along a and y in the plane of a and b): C₁₁ = 135, C₁₂ = 35.0, C₁₃ = 63.8, C₂₂ = 77.9, C₂₃ = 28.1, C₃₃ = 95.9, C₄₄ = 23.0, C₅₅ = 52.6, C₆₆ = 31.3.", "A polycrystal, by Hill's mean: bulk modulus 59.2 GPa, shear modulus 31.8 GPa, Young's modulus 80.9 GPa, Poisson's ratio 0.27."]}, "run_times": {"this_calculation": ["The learned potential PET-OMat, finite-difference Hessian to precondition DFT's relaxation, 7 runs (12 atoms): 12 to 13 s each on 4 vCPUs (AMD EPYC), summing to 88 s.", "VASP, rev-vdW-DF2 relaxation in a fixed cell for the elastic constants, 7 runs (12 atoms, 135 k-points): from 2.2 min (2 steps) to 7.1 min (3 steps) on 16 vCPUs, summing to 38 min.", "Together these used 10 vCPU-hours."]}}